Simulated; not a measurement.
{"formula": "ZnB4O7", "space_group": "Cmcm", "property": "phonon spectrum", "method": {"name": "harmonic phonons by finite displacements in r²SCAN", "program": "The DFT code for the forces and phonopy 4.13 for the interpolation, with our own scripts for the force constants and sums", "known_error": "In our tests of r²SCAN on insulators without moments, the highest optical frequency at Γ, without any longitudinal shift, was typically 1.3% from the measured one (91 crystals) and the entropy at 298 K 1.2% (62), with nine in ten within about 6 and 4%, but one soft polar mode was 30% too low."}, "notes": ["The force constants are from frozen waves at 6 distinct wavevectors, on a superlattice that is at least 10 Å across.", "The LO–TO splitting is from Born charges and ε∞ found by perturbation theory with r²SCAN.", "The optical frequencies at Γ are without the shift of the longitudinal modes.", "The sums over the modes are given whether or not the crystal survives to each temperature, and leave out anharmonicity and thermal expansion.", "An instability between the calculated wavevectors could be missed, as could a weak one to a uniform strain.", "The Debye temperature is that of a Debye spectrum with the same mean frequency, and can lie far from the usual one, which rests on the sound waves.", "The dispersion's lines are in the reciprocal axes of the conventional cell, and run from Γ up to the wave that doubles the primitive cell. A point with * is interpolated, which is least sure for the lowest branches, and can make a real mode imaginary. At ζ = 0 the longitudinal modes have their shift for that direction.", "Wavevectors q are in the reciprocal axes of the conventional cell.", "The remaining notes are on the crystal's structure and ground state.", "A real form can lie above another if it is made at high pressure or temperature. DFT can also misrank two forms, as r²SCAN puts rutile above anatase, and hcp Co above bcc.", "The gap in r²SCAN is typically 20 to 30% too narrow, by our tests."], "values": {"has_imaginary_modes": false, "highest_frequency_cm-1": 1355, "optical_frequencies_at_gamma_cm-1": [148, 163, 168, 196, 207, 212, 220, 242, 287, 316, 336, 346, 361, 373, 392, 402, 446, 451, 456, 461, 466, 475, 500, 521, 547, 548, 553, 553, 568, 581, 619, 635, 643, 648, 657, 673, 686, 712, 717, 719, 721, 723, 740, 745, 768, 791, 800, 817, 876, 896, 920, 937, 963, 983, 1017, 1026, 1034, 1063, 1067, 1067, 1079, 1098, 1120, 1131, 1145, 1162, 1165, 1188, 1189], "highest_longitudinal_frequency_at_gamma_cm-1": 1355, "frequencies_at_zone_boundary_cm-1": {"q = (1/2, 1/2, 0)": [138, 141, 145, 150, 164, 169, 202, 232, 239, 240, 251, 285, 303, 313, 319, 336, 339, 351, 393, 408, 448, 453, 474, 483, 492, 518, 525, 529, 531, 564, 576, 581, 588, 604, 620, 630, 637, 655, 658, 684, 704, 710, 728, 736, 736, 752, 776, 799, 814, 838, 843, 871, 917, 926, 950, 957, 985, 1018, 1025, 1032, 1037, 1049, 1084, 1100, 1101, 1114, 1137, 1147, 1149, 1157, 1255, 1314], "q = (1, 0, 0)": [147, 152, 153, 161, 168, 169, 172, 193, 242, 244, 262, 292, 308, 312, 320, 338, 351, 369, 385, 428, 444, 457, 458, 511, 512, 514, 516, 538, 541, 546, 576, 579, 598, 601, 603, 605, 608, 636, 661, 685, 700, 701, 705, 715, 722, 763, 786, 802, 835, 858, 862, 875, 900, 974, 985, 992, 993, 1003, 1006, 1020, 1032, 1040, 1049, 1110, 1129, 1134, 1146, 1150, 1151, 1156, 1218, 1288], "q = (0, 0, 1/2)": [149, 149, 160, 160, 202, 202, 204, 204, 238, 238, 247, 247, 288, 288, 382, 382, 409, 409, 429, 429, 454, 454, 460, 460, 494, 494, 512, 512, 563, 563, 593, 593, 624, 624, 648, 648, 655, 655, 668, 668, 714, 714, 730, 730, 746, 746, 794, 794, 809, 809, 839, 839, 873, 873, 936, 936, 973, 973, 1024, 1024, 1087, 1087, 1107, 1107, 1119, 1119, 1135, 1135, 1164, 1164, 1245, 1245], "q = (1, 0, 1/2)": [153, 153, 156, 156, 188, 188, 235, 235, 249, 249, 299, 299, 323, 323, 352, 352, 390, 390, 420, 420, 437, 437, 476, 476, 479, 479, 530, 530, 550, 550, 583, 583, 620, 620, 631, 631, 644, 644, 667, 667, 687, 687, 706, 706, 762, 762, 824, 824, 838, 838, 852, 852, 911, 911, 943, 943, 987, 987, 1001, 1001, 1012, 1012, 1073, 1073, 1132, 1132, 1187, 1187, 1203, 1203, 1219, 1219], "q = (1/2, 1/2, 1/2)": [157, 157, 158, 158, 192, 192, 239, 239, 249, 249, 259, 259, 315, 315, 337, 337, 388, 388, 426, 426, 456, 456, 483, 483, 496, 496, 514, 514, 542, 542, 602, 602, 625, 625, 637, 637, 649, 649, 669, 669, 687, 687, 731, 731, 759, 759, 770, 770, 821, 821, 860, 860, 917, 917, 946, 946, 969, 969, 1019, 1019, 1046, 1046, 1093, 1093, 1102, 1102, 1114, 1114, 1202, 1202, 1265, 1265]}, "dispersion_cm-1": {"(ζ, 0, 0)": {"ζ = 0": [0, 0, 0, 148, 163, 168, 196, 207, 212, 242, 249, 287, 316, 336, 346, 361, 373, 392, 402, 446, 455, 456, 461, 466, 475, 500, 521, 547, 548, 553, 553, 568, 581, 619, 635, 643, 648, 657, 686, 698, 712, 717, 719, 721, 728, 740, 745, 768, 791, 800, 828, 896, 920, 937, 963, 983, 1017, 1026, 1034, 1063, 1063, 1067, 1079, 1084, 1098, 1120, 1131, 1145, 1162, 1165, 1188, 1260], "ζ = 1/2*": [82, 87, 147, 159, 166, 169, 187, 193, 227, 257, 260, 270, 302, 314, 336, 344, 359, 377, 406, 436, 451, 457, 468, 496, 505, 505, 515, 528, 541, 546, 576, 586, 589, 595, 614, 626, 638, 645, 650, 692, 702, 709, 714, 716, 720, 766, 789, 795, 806, 810, 840, 893, 915, 946, 977, 978, 1012, 1014, 1022, 1030, 1054, 1055, 1064, 1098, 1112, 1134, 1136, 1141, 1158, 1168, 1202, 1277], "ζ = 1": [147, 152, 153, 161, 168, 169, 172, 193, 242, 244, 262, 292, 308, 312, 320, 338, 351, 369, 385, 428, 444, 457, 458, 511, 512, 514, 516, 538, 541, 546, 576, 579, 598, 601, 603, 605, 608, 636, 661, 685, 700, 701, 705, 715, 722, 763, 786, 802, 835, 858, 862, 875, 900, 974, 985, 992, 993, 1003, 1006, 1020, 1032, 1040, 1049, 1110, 1129, 1134, 1146, 1150, 1151, 1156, 1218, 1288]}, "(0, ζ, 0)": {"ζ = 0": [0, 0, 0, 148, 163, 168, 207, 212, 216, 220, 242, 287, 316, 336, 346, 361, 373, 392, 402, 446, 451, 456, 461, 466, 475, 500, 521, 547, 549, 553, 553, 568, 581, 619, 635, 643, 649, 657, 673, 686, 712, 717, 721, 723, 740, 742, 763, 768, 800, 817, 860, 876, 896, 920, 937, 963, 983, 1017, 1026, 1034, 1067, 1067, 1074, 1079, 1105, 1120, 1131, 1162, 1165, 1188, 1189, 1355], "ζ = 1/2*": [131, 133, 159, 161, 165, 165, 193, 232, 237, 237, 259, 286, 304, 313, 316, 333, 341, 360, 402, 406, 425, 455, 464, 473, 510, 515, 526, 528, 569, 570, 573, 574, 596, 606, 607, 612, 636, 636, 671, 700, 703, 713, 714, 733, 738, 747, 769, 809, 814, 831, 871, 871, 912, 926, 934, 957, 986, 1018, 1025, 1040, 1046, 1048, 1082, 1089, 1098, 1106, 1129, 1141, 1162, 1188, 1229, 1327], "ζ = 1": [147, 152, 153, 161, 168, 169, 172, 193, 242, 244, 262, 292, 308, 312, 320, 338, 351, 369, 385, 428, 444, 457, 458, 511, 512, 514, 516, 538, 541, 546, 576, 579, 598, 601, 603, 605, 608, 636, 661, 685, 700, 701, 705, 715, 722, 763, 786, 802, 835, 858, 862, 875, 900, 974, 985, 992, 993, 1003, 1006, 1020, 1032, 1040, 1049, 1110, 1129, 1134, 1146, 1150, 1151, 1156, 1218, 1288]}, "(0, 0, ζ)": {"ζ = 0": [0, 0, 0, 148, 163, 168, 196, 207, 220, 242, 243, 289, 316, 336, 346, 362, 373, 392, 402, 446, 451, 456, 461, 466, 475, 500, 521, 547, 548, 553, 553, 576, 581, 635, 641, 643, 648, 657, 673, 686, 717, 719, 721, 723, 740, 745, 768, 791, 800, 804, 817, 876, 896, 920, 937, 963, 983, 1017, 1034, 1039, 1063, 1067, 1079, 1098, 1120, 1131, 1145, 1162, 1165, 1188, 1189, 1270], "ζ = 1/4*": [88, 96, 154, 157, 165, 180, 195, 208, 229, 240, 253, 282, 284, 321, 334, 383, 409, 413, 421, 433, 439, 447, 460, 464, 487, 488, 528, 535, 536, 554, 583, 589, 610, 632, 635, 649, 654, 656, 667, 692, 700, 715, 722, 737, 740, 740, 782, 784, 801, 818, 826, 858, 874, 922, 928, 941, 971, 997, 1038, 1052, 1061, 1069, 1080, 1094, 1129, 1131, 1137, 1166, 1170, 1171, 1202, 1265], "ζ = 1/2": [149, 149, 160, 160, 202, 202, 204, 204, 238, 238, 247, 247, 288, 288, 382, 382, 409, 409, 429, 429, 454, 454, 460, 460, 494, 494, 512, 512, 563, 563, 593, 593, 624, 624, 648, 648, 655, 655, 668, 668, 714, 714, 730, 730, 746, 746, 794, 794, 809, 809, 839, 839, 873, 873, 936, 936, 973, 973, 1024, 1024, 1087, 1087, 1107, 1107, 1119, 1119, 1135, 1135, 1164, 1164, 1245, 1245]}}, "density_of_states": {"bin_width_cm-1": 100, "percent_of_modes": [0, 8, 9, 7, 10, 10, 12, 9, 7, 7, 9, 8, 3, 0]}, "mean_frequency_cm-1": 656, "mean_frequency_by_element_cm-1": {"Zn": 188, "B": 842, "O": 617}, "debye_temperature_of_the_mean_frequency_K": 1259, "widest_gap_cm-1": 0, "zero_point_energy_meV_per_atom": 122.0, "vibrational_free_energy_meV_per_atom": {"50 K": 122, "100 K": 122, "200 K": 119, "298 K": 112, "600 K": 65, "1000 K": -43}, "vibrational_entropy_J_per_K_mol_atoms": {"50 K": 0.2, "100 K": 1.3, "200 K": 4.8, "298 K": 8.8, "600 K": 20.3, "1000 K": 31.3}, "isochoric_heat_capacity_J_per_K_mol_atoms": {"50 K": 0.6, "100 K": 2.8, "200 K": 7.9, "298 K": 12.4, "600 K": 19.9, "1000 K": 22.8}, "isochoric_specific_heat_at_298_K_J_per_g_K": 0.677, "mean_on_site_force_constant_N_per_m": {"Zn": 167, "B": 504, "O": 429}, "rms_displacement_along_one_axis_at_298_K_Å": {"Zn": 0.065, "B": 0.057, "O": 0.059}, "rms_displacement_along_one_axis_at_0_K_Å": {"Zn": 0.039, "B": 0.048, "O": 0.047}, "rms_displacement_by_axis_at_298_K_Å": {"Zn": {"a": 0.067, "b": 0.069, "c": 0.061}, "B": {"a": 0.057, "b": 0.057, "c": 0.057}, "O": {"a": 0.06, "b": 0.059, "c": 0.058}}}, "structure": {"cell": {"a": 10.813, "b": 6.482, "c": 5.163}, "sites": [["Zn", "4c", 0, 0.2335, 0.25], ["B", "8e", 0.2977, 0, 0], ["B", "8g", 0.1174, 0.8079, 0.25], ["O", "4c", 0, 0.9218, 0.25], ["O", "8g", 0.2202, 0.976, 0.25], ["O", "16h", 0.1279, 0.317, 0.5219]], "relaxed_in": "r²SCAN", "starting_structure": "a calculated one from the Materials Project"}, "ground_state": {"method": "r²SCAN", "program": "dft", "energy_above_hull_meV_per_atom": 22, "magnetic_order": "none"}, "notes_on_the_results": {"notes": ["The zone's boundary is listed only where a wave doubles the cell. The softest mode there has 74% of its kinetic energy on Zn and 19% on O. Zn moves furthest.", "The spectrum has no gap wider than 6 cm⁻¹.", "The remaining notes are on the crystal's structure and ground state.", "The crystal lies 22 meV per atom above another structure of this formula, one from the Materials Project in space group Pbca."]}, "run_times": {"this_property": ["r²SCAN single point, 23 runs (24 atoms, 64 k-points): 14 to 19 s each on 4 vCPUs (AMD EPYC), summing to 6.3 min.", "r²SCAN single point, 71 runs (48 atoms, 32 k-points): 10 to 22 s each on 16 vCPUs (AMD EPYC), summing to 17 min.", "r²SCAN DFPT permittivity and Born charges with their ground state (24 atoms, 75 k-points, further k-points of its own for the field's response): 11 s on 16 vCPUs (AMD EPYC).", "phonopy, phonon spectrum and thermal properties from given force constants (24 atoms): 7 s on 4 vCPUs (AMD EPYC).", "phonopy, phonon density of states from given force constants (24 atoms): 3 s on 4 vCPUs (AMD EPYC).", "phonopy, phonon dispersion from given force constants (24 atoms): 2 s on 4 vCPUs (AMD EPYC).", "Together these used 5.1 vCPU-hours."]}}